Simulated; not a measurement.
{"formula": "LaGaTe2", "space_group": "P2_1/m", "property": "phonon spectrum", "method": {"name": "harmonic phonons by finite displacements in r²SCAN+rVV10", "program": "The DFT code for the forces and phonopy 4.13 for the interpolation, with our own scripts for the force constants and sums", "known_error": "In our tests of r²SCAN on insulators without moments, the highest optical frequency at Γ, without any longitudinal shift, was typically 1.3% from the measured one (91 crystals) and the entropy at 298 K 1.2% (62), with nine in ten within about 6 and 4%, but one soft polar mode was 30% too low."}, "notes": ["The force constants are from frozen waves at 8 distinct wavevectors, on a superlattice that is at least 9 Å across.", "The LO–TO splitting is from Born charges and ε∞ found by perturbation theory with r²SCAN.", "The optical frequencies at Γ are without the shift of the longitudinal modes.", "On a superlattice under 10 Å across the displacements may be off by 5% or more, since it has few of the long waves on which they rest.", "The sums over the modes are given whether or not the crystal survives to each temperature, and leave out anharmonicity and thermal expansion.", "An instability between the calculated wavevectors could be missed, as could a weak one to a uniform strain.", "The Debye temperature is that of a Debye spectrum with the same mean frequency, and can lie far from the usual one, which rests on the sound waves.", "The dispersion's lines are in the reciprocal axes of the conventional cell, and run from Γ up to the wave that doubles the primitive cell. A point with * is interpolated, which is least sure for the lowest branches, and can make a real mode imaginary. At ζ = 0 the longitudinal modes have their shift for that direction. On a superlattice under 10 Å across, a low mode with * can be off by half or more, as one was in our test of HfVGe.", "Wavevectors q are in the reciprocal axes of the conventional cell.", "The values leave out spin–orbit coupling.", "The remaining notes are on the crystal's structure and ground state.", "The gap in r²SCAN+rVV10 is typically 20 to 30% too narrow, by our tests."], "structure": {"cell": {"a": 6.293, "b": 4.503, "c": 8.839, "beta": 110.32}, "sites": [["La", "2e", 0.1359, 0.25, 0.2919], ["Ga", "2e", 0.2663, 0.25, 0.8125], ["Te", "2e", 0.7043, 0.25, 0.4207], ["Te", "2e", 0.7241, 0.25, 0.9306]], "relaxed_in": "r²SCAN+rVV10", "starting_structure": "a calculated one from the Alexandria database"}, "values": {"has_imaginary_modes": false, "highest_frequency_cm-1": 197, "optical_frequencies_at_gamma_cm-1": [54, 59, 63, 68, 77, 81, 92, 95, 97, 98, 102, 104, 111, 117, 121, 125, 129, 132, 140, 188, 189], "highest_longitudinal_frequency_at_gamma_cm-1": 194, "frequencies_at_zone_boundary_cm-1": {"q = (1/2, 1/2, 0)": [31, 31, 55, 55, 68, 68, 74, 74, 87, 87, 90, 90, 99, 99, 109, 109, 123, 123, 123, 123, 138, 138, 191, 191], "q = (0, 1/2, 0)": [32, 32, 57, 57, 65, 65, 76, 76, 85, 85, 93, 93, 99, 99, 101, 101, 122, 122, 125, 125, 136, 136, 188, 188], "q = (1/2, 1/2, 1/2)": [34, 34, 62, 62, 69, 69, 74, 74, 84, 84, 93, 93, 95, 95, 109, 109, 126, 126, 127, 127, 131, 131, 190, 190], "q = (0, 1/2, 1/2)": [36, 36, 59, 59, 60, 60, 80, 80, 87, 87, 92, 92, 96, 96, 104, 104, 120, 120, 129, 129, 133, 133, 188, 188], "q = (0, 0, 1/2)": [38, 45, 46, 49, 65, 66, 73, 78, 78, 81, 84, 94, 97, 98, 103, 108, 119, 120, 130, 130, 152, 155, 188, 190], "q = (1/2, 0, 0)": [40, 45, 47, 47, 62, 74, 75, 87, 89, 89, 96, 97, 98, 101, 101, 112, 118, 119, 124, 125, 133, 141, 191, 197], "q = (1/2, 0, 1/2)": [49, 49, 55, 57, 71, 72, 77, 79, 87, 91, 92, 93, 95, 96, 108, 111, 119, 120, 122, 127, 137, 140, 190, 197]}, "dispersion_cm-1": {"(ζ, 0, 0)": {"ζ = 0": [0, 0, 0, 54, 59, 63, 68, 77, 81, 92, 95, 97, 98, 102, 104, 111, 117, 121, 125, 130, 140, 156, 188, 194], "ζ = 1/8*": [14, 16, 28, 54, 57, 59, 76, 77, 83, 92, 94, 96, 98, 100, 103, 111, 115, 121, 125, 131, 140, 153, 189, 195], "ζ = 1/4*": [27, 29, 49, 52, 54, 62, 76, 84, 87, 91, 94, 94, 96, 97, 102, 111, 115, 120, 125, 132, 141, 145, 190, 196], "ζ = 3/8*": [36, 40, 47, 51, 59, 75, 78, 82, 88, 90, 93, 95, 97, 99, 102, 112, 118, 119, 124, 132, 133, 141, 191, 197], "ζ = 1/2": [40, 45, 47, 47, 62, 74, 75, 87, 89, 89, 96, 97, 98, 101, 101, 112, 118, 119, 124, 125, 133, 141, 191, 197]}, "(0, ζ, 0)": {"ζ = 0": [0, 0, 0, 54, 59, 63, 68, 77, 90, 95, 97, 98, 100, 102, 104, 117, 121, 125, 129, 132, 140, 144, 188, 189], "ζ = 1/8*": [21, 22, 32, 52, 61, 64, 67, 79, 89, 94, 95, 96, 97, 102, 104, 114, 122, 125, 128, 132, 137, 143, 188, 188], "ζ = 1/4*": [36, 41, 47, 57, 61, 61, 75, 83, 83, 88, 90, 92, 96, 100, 103, 109, 123, 123, 127, 132, 134, 140, 187, 189], "ζ = 3/8*": [34, 39, 56, 56, 59, 73, 76, 81, 81, 85, 89, 94, 95, 96, 103, 104, 121, 123, 125, 129, 135, 137, 187, 189], "ζ = 1/2": [32, 32, 57, 57, 65, 65, 76, 76, 85, 85, 93, 93, 99, 99, 101, 101, 122, 122, 125, 125, 136, 136, 188, 188]}, "(0, 0, ζ)": {"ζ = 0": [0, 0, 0, 54, 59, 63, 77, 81, 81, 92, 97, 98, 99, 102, 104, 111, 117, 121, 125, 132, 140, 162, 188, 190], "ζ = 1/8*": [11, 13, 18, 55, 59, 61, 77, 81, 81, 92, 95, 96, 99, 102, 104, 112, 113, 121, 127, 131, 141, 162, 188, 190], "ζ = 1/4*": [22, 26, 36, 56, 58, 60, 76, 80, 82, 91, 91, 93, 99, 101, 103, 107, 115, 121, 129, 131, 145, 160, 188, 190], "ζ = 3/8*": [32, 38, 50, 53, 54, 64, 76, 78, 82, 84, 86, 93, 98, 99, 103, 108, 118, 121, 130, 130, 149, 158, 188, 190], "ζ = 1/2": [38, 45, 46, 49, 65, 66, 73, 78, 78, 81, 84, 94, 97, 98, 103, 108, 119, 120, 130, 130, 152, 155, 188, 190]}}, "density_of_states": {"bin_width_cm-1": 10, "percent_of_modes": [0, 0, 0, 4, 5, 8, 7, 8, 11, 14, 8, 4, 13, 7, 2, 0, 0, 0, 5, 3]}, "mean_frequency_cm-1": 100, "mean_frequency_by_element_cm-1": {"La": 103, "Ga": 101, "Te": 97}, "debye_temperature_of_the_mean_frequency_K": 191, "widest_gap_cm-1": 23, "branch_groups": [{"branches": 22, "range_cm-1": [0, 164], "kinetic_energy_percent": {"Te": 52, "La": 27, "Ga": 21}}, {"branches": 2, "range_cm-1": [187, 197], "kinetic_energy_percent": {"Ga": 68, "Te": 26}}], "zero_point_energy_meV_per_atom": 18.5, "vibrational_free_energy_meV_per_atom": {"50 K": 17, "100 K": 10, "200 K": -20, "298 K": -62, "600 K": -235, "1000 K": -523}, "vibrational_entropy_J_per_K_mol_atoms": {"50 K": 8.1, "100 K": 20.3, "200 K": 35.9, "298 K": 45.6, "600 K": 62.8, "1000 K": 75.5}, "isochoric_heat_capacity_J_per_K_mol_atoms": {"50 K": 13.6, "100 K": 20.8, "200 K": 23.8, "298 K": 24.4, "600 K": 24.8, "1000 K": 24.9}, "isochoric_specific_heat_at_298_K_J_per_g_K": 0.21, "mean_on_site_force_constant_N_per_m": {"La": 97, "Ga": 54, "Te": 79}, "rms_displacement_along_one_axis_at_298_K_Å": {"La": 0.092, "Ga": 0.155, "Te": 0.095}, "rms_displacement_along_one_axis_at_0_K_Å": {"La": 0.037, "Ga": 0.057, "Te": 0.039}, "rms_displacement_by_axis_at_298_K_Å": {"La": {"a": 0.092, "b": 0.089, "c": 0.094}, "Ga": {"a": 0.114, "b": 0.129, "c": 0.216}, "Te": {"a": 0.09, "b": 0.102, "c": 0.092}}}, "ground_state": {"method": "r²SCAN+rVV10", "program": "dft", "energy_above_hull_meV_per_atom": 23, "magnetic_order": "none"}, "notes_on_the_results": {"notes": ["The zone's boundary is listed only where a wave doubles the cell. The softest mode there has 92% of its kinetic energy on Ga, and moves the atoms mostly along c. Ga moves furthest."]}, "run_times": {"this_property": ["r²SCAN+rVV10 single point, 17 runs (8 atoms, 96 k-points): 18 to 26 s each on 4 vCPUs (AMD EPYC), summing to 6.5 min.", "r²SCAN+rVV10 single point, 48 runs (16 atoms, 48 k-points): 10 to 23 s each on 16 vCPUs (AMD EPYC), summing to 13 min.", "r²SCAN DFPT permittivity and Born charges with their ground state (8 atoms, 96 k-points, 288-point k-mesh for the density and further k-points of its own for the field's response): 7.1 min on 4 vCPUs (Intel Xeon 6975P-C).", "phonopy, phonon spectrum and thermal properties from given force constants (8 atoms): 2 s on 4 vCPUs (AMD EPYC).", "phonopy, phonon density of states from given force constants (8 atoms): 2 s on 4 vCPUs (AMD EPYC).", "phonopy, phonon dispersion from given force constants (8 atoms): 2 s on 4 vCPUs (AMD EPYC).", "Together these used 4.4 vCPU-hours."]}}